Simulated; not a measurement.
{"formula": "As2Se3", "space_group": "P2_1/c", "property": "a dopant's or impurity's charge states, levels and formation energy", "of": {"defect": "interstitial H"}, "series": ["Guests between the atoms in As2Se3 (P2_1/c)", "H between the atoms in different crystals"], "results": {"r²SCAN+rVV10": {"method": {"name": "r²SCAN+rVV10 supercell at one k-point, searched from several starting structures in PBEsol, corrected for its size, and set against HSE06's band edges, with the energies of the states that are stable or nearly so from a larger supercell of 120 atoms at four k-points", "program": "VASP 6.6.1 for the supercells and the alignment of the band edges, and our DFT code for the host's permittivities, gap in HSE06 and competing phases, with our own scripts for the search, the relaxations and the size correction", "known_error": "As it's run here, 10 levels of interstitial hydrogen were 0.07 eV from measured ones on average, or 25% of their mean depth, and mostly too deep. The tests of the method as it's run here weren't blind: the calculation, and our rules for which values count, were refined after results on those cases had been seen, though nothing was fitted to them. With earlier builds and no larger supercell, a blind test passed our mark on hydrogen in eight semiconductors, whose depths were 0.07 eV from measured ones on average (17% of the mean depth). Formation energies were checked only for 8 interstitial 3d metals in Si, and were 0.43 eV (16%) from measured ones on average, and mostly too low.", "formation_energies": "They are VASP's, all raised by 0.01 eV, which is our DFT code's difference from it on single points at a charge of +1, each with its own elements. That is because VASP's PAW files here are lighter."}, "values": {"host_band_gap_in_HSE06_eV": 2.0, "stable_charges": [1, -1], "transition_levels": [{"charges": "+1/-1", "above_valence_band_eV": 1.07, "below_conduction_band_eV": 0.93}], "formation_energy_with_fermi_level_at_valence_band_top_eV": {"+1": 0.48, "0": 1.82, "-1": 2.63}, "formation_energy_with_fermi_level_in_mid_gap_eV": 1.48, "growth_for_these_energies": {"favours_the_defect": "most", "chemical_potentials_from_elements_at_0_K_eV": {"H": -0.71}, "in_equilibrium_with": ["H₂ gas at 1000 K and 1 bar"]}}, "bader_charges": {"method": "Bader's partition of r²SCAN+rVV10's density in our DFT code, on VASP's structures and spins, in units of e. They are usually much smaller than formal charges.", "by_the_cell's_charge": {"+1": {"guest": 0.01, "nearest_neighbours": [{"element": "Se", "count": 1, "mean_charge": -0.06, "in_the_perfect_crystal": -0.36}]}, "−1": {"guest": -0.24, "nearest_neighbours": [{"element": "As", "count": 1, "mean_charge": 0.65, "in_the_perfect_crystal": 0.55}]}}}, "second_code": {"method": "Our DFT code repeated the stable states in r²SCAN+rVV10 as single points on VASP's structures and spins, with its own PAW files and its own energies of the elements. It then searched each for a lower electronic state, with the spin free and the atoms held. The structures, the band edges, any change in a larger supercell and any hydrogen-like estimate are taken from the first calculation, so those aren't checked.", "levels_above_valence_band": {"(+1/−1)": {"VASP_eV": 1.07, "dft_eV": 1.08, "difference_as_percent_of_the_gap": 0.4}}, "formation_energy_from_the_elements_in_mid_gap": {"VASP_eV": 0.76, "dft_eV": 0.77, "difference_as_percent": 1.6}, "search_by_charge": {"+1": "It found no state more than 0.05 eV lower.", "−1": "It found no state more than 0.05 eV lower."}}, "g0w0": {"method": "Our DFT code ran G₀W₀ from r²SCAN, without spin–orbit coupling, on the host's own cell, with a k-mesh of 4×2×2, and on the defect's closed shells, with the supercell's 60 sites and one k-point. A closed shell's quasiparticle gives the level with the atoms held, and our own code corrects that for the cell's size, taking its charge as a point. VASP's energy of the relaxation that follows is added where an electron leaves, and subtracted where one arrives. A level that takes several electrons at once is the mean of its steps. These levels weren't converged in the cell's size or checked against measurements, and a d or f level can depend strongly on the functional from which G₀W₀ starts.", "host's_gap_eV": 2.13, "levels": {"(+1/−1)": {"r²SCAN+rVV10's_level_as_percent_of_HSE06's_gap": 54, "G₀W₀'s_level_above_its_valence_band_eV": 1.19, "as_percent_of_its_gap": 56, "steps": [{"from_charge": 1, "to_charge": 0, "G₀W₀'s_level_with_the_atoms_held_eV": 1.82, "change_in_a_larger_supercell_eV": 0.01}, {"from_charge": -1, "to_charge": 0, "G₀W₀'s_level_with_the_atoms_held_eV": 0.56, "change_in_a_larger_supercell_eV": -0.04}]}}}}, "HSE06": {"method": {"name": "HSE06 supercell at one k-point, with the atoms relaxed from where r²SCAN+rVV10 left them after a search in PBEsol, and corrected for its size, with r²SCAN+rVV10's changes of energy in a larger supercell of 120 atoms at four k-points", "program": "Our DFT code, after the semilocal runs in VASP 6.6.1, with our own scripts for the search, the relaxations and the size correction", "known_error": "As it's run here, 10 levels of interstitial hydrogen were 0.06 eV from measured ones on average, or 23% of their mean depth. The tests of the method as it's run here weren't blind: the calculation, and our rules for which values count, were refined after results on those cases had been seen, though nothing was fitted to them. With an earlier build of VASP, no larger supercell and the atoms held, a blind test passed our mark on hydrogen in eight semiconductors, whose depths were 0.09 eV from measured ones on average (20% of the mean depth)."}, "values": {"host_band_gap_eV": 2.04, "stable_charges": [1, -1], "transition_levels": [{"charges": "+1/-1", "above_valence_band_eV": 1.14, "below_conduction_band_eV": 0.9}]}}, "DD-RSH-CAM": {"method": {"name": "DD-RSH-CAM supercell at one k-point, with the atoms relaxed from where r²SCAN+rVV10 left them after a search in PBEsol, and corrected for its size, with r²SCAN+rVV10's changes of energy in a larger supercell of 120 atoms at four k-points", "program": "Our DFT code, after the semilocal runs in VASP 6.6.1, with our own scripts for the search, the relaxations and the size correction", "known_error": "As it's run here, 10 levels of interstitial hydrogen were 0.18 eV from measured ones on average, or 67% of their mean depth, and mostly too deep. We count that as a miss. The tests of the method as it's run here weren't blind: the calculation, and our rules for which values count, were refined after results on those cases had been seen, though nothing was fitted to them. With an earlier build of VASP, no larger supercell and the atoms held, a blind test passed our mark on hydrogen in eight semiconductors, whose depths were 0.13 eV from measured ones on average (29% of the mean depth)."}, "values": {"host_band_gap_eV": 2.16, "stable_charges": [1, -1], "transition_levels": [{"charges": "+1/-1", "above_valence_band_eV": 1.21, "below_conduction_band_eV": 0.95}]}}}, "formation_energy_from_the_elements_in_mid_gap": {"about": "The guest comes from its element at 0 K, and any atom that it replaces returns to its own, so no compound limits their chemical potentials. The Fermi level is in the middle of HSE06's gap, and each method has its own lowest charge there. The elements have r²SCAN's structures and magnetic orders in each method, but for weak moments and moves worth under 0.05 eV, and any change that r²SCAN found in a larger supercell is added in each. Unless it's noted otherwise, the r²SCAN and rev-vdW-DF2 values are VASP's, shifted by our DFT code's difference from it on single points in r²SCAN. The HSE06 value comes from the same code and supercells as its levels, with no dispersion forces. The rev-vdW-DF2 value comes from single points in VASP on r²SCAN's structures and spins, at each charge within 0.5 eV of the lowest in r²SCAN. HSE06's and rev-vdW-DF2's formation energies haven't been checked against measurements.", "r²SCAN+rVV10": {"program": "VASP, shifted towards our DFT code", "charge": 1, "energy_eV": 0.77}, "HSE06": {"program": "our DFT code", "charge": 1, "energy_eV": 0.8, "by_charge_with_fermi_level_at_valence_band_top_eV": {"+1": -0.22, "−1": 2.06}}, "rev-vdW-DF2": {"program": "VASP, shifted towards our DFT code", "charge": 1, "energy_eV": 0.65}, "agreement": {"on_the_sign": "they agree", "spread_eV": 0.15, "spread_as_percent_of_the_mean_size": 20}}, "explaining_quantities": {"about": "These are for the first supercell, and the charges that came out stable, except those whose energy is only an estimate. Each functional relaxes from the last one's structure, and stops once it's predicted to gain under 8 meV more (16 in r²SCAN, after its first step), so distances may be a few hundredths of an Å off its own minimum, or still the last one's. One k-point can split bonds that should be equal, by as much as 6% for a soft centre in a narrow gap, and so a splitting of that size doesn't show a real distortion. A guest's move off its site may be false too. Orbitals are Kohn–Sham ones at the supercell's one k-point, which misses the band edges, and count from that functional's own valence-band top with no correction for the cell's charge, so they aren't transition levels. The nearest atoms needn't all be bonded.", "host_band_edges_on_r²SCAN+rVV10's_structure_with_the_mean_potentials_aligned": {"r²SCAN+rVV10": {"valence_band_top_eV": 0.0, "conduction_band_bottom_eV": 1.48}, "HSE06": {"valence_band_top_eV": -0.25, "conduction_band_bottom_eV": 1.75}}, "host_static_permittivity_in_r²SCAN_principal_values": [7.4, 14.9], "r²SCAN+rVV10": {"moments_and_shares": "within VASP's atomic spheres", "by_charge": {"+1": {"nearest_atoms_Å": {"Se": [1.52, 2.37, 2.9], "As": [3.12]}, "largest_move_of_a_host_atom_Å": 0.26, "the_cell's_moment_μB": 0, "highest_filled_orbital": {"eV": -0.16, "percent_on_the_guest": 0}, "lowest_empty_orbital": {"eV": 1.44, "percent_on_the_guest": 1}}, "-1": {"nearest_atoms_Å": {"As": [1.56, 2.98], "Se": [2.59, 2.86]}, "largest_move_of_a_host_atom_Å": 0.78, "the_cell's_moment_μB": 0, "highest_filled_orbital": {"eV": 0.23, "percent_on_the_guest": 3}, "lowest_empty_orbital": {"eV": 1.57, "percent_on_the_guest": 0}}}}, "HSE06": {"moments_and_shares": "Hirshfeld's and Voronoi's, in our DFT code", "by_charge": {"+1": {"nearest_atoms_Å": {"Se": [1.5, 2.4, 2.92], "As": [3.11]}, "largest_move_of_a_host_atom_Å": 0.25, "the_cell's_moment_μB": 0, "highest_filled_orbital": {"eV": -0.17, "percent_on_the_guest": 0}, "lowest_empty_orbital": {"eV": 2.01, "percent_on_the_guest": 3}}, "-1": {"nearest_atoms_Å": {"As": [1.55], "Se": [2.59, 2.81, 3.0]}, "largest_move_of_a_host_atom_Å": 0.79, "the_cell's_moment_μB": 0, "highest_filled_orbital": {"eV": 0.29, "percent_on_the_guest": 4}, "lowest_empty_orbital": {"eV": 2.15, "percent_on_the_guest": 0}}}}, "DD-RSH-CAM": {"moments_and_shares": "Hirshfeld's and Voronoi's, in our DFT code", "by_charge": {"+1": {"nearest_atoms_Å": {"Se": [1.5, 2.4, 2.92], "As": [3.11]}, "largest_move_of_a_host_atom_Å": 0.25, "the_cell's_moment_μB": 0, "highest_filled_orbital": {"eV": -0.18, "percent_on_the_guest": 0}, "lowest_empty_orbital": {"eV": 2.14, "percent_on_the_guest": 3}}, "-1": {"nearest_atoms_Å": {"As": [1.55], "Se": [2.59, 2.81, 3.0]}, "largest_move_of_a_host_atom_Å": 0.79, "the_cell's_moment_μB": 0, "highest_filled_orbital": {"percent_on_the_guest": 4}, "lowest_empty_orbital": {"eV": 2.28, "percent_on_the_guest": 0}}}}}, "structure": {"host": {"relaxed_in": "r²SCAN+rVV10", "relaxed_by": "our DFT code", "cell": {"a": 4.322, "b": 9.996, "c": 12.807, "beta": 109.2}, "sites": [["As", "4e", 0.108, 0.1757, 0.4892], ["As", "4e", 0.3747, 0.1973, 0.7645], ["Se", "4e", 0.1281, 0.6193, 0.5974], ["Se", "4e", 0.3178, 0.0911, 0.3468], ["Se", "4e", 0.4401, 0.702, 0.3782]], "starting_structure": "a measured one from the Crystallography Open Database"}, "defect_in_r²SCAN+rVV10": {"supercell_vectors_Å": [[0.0, 9.996, 0.0], [0.104, 0.0, 12.094], [12.967, 0.0, 0.006]], "the_16_nearest_atoms_from_the_guest_by_charge_Å": {"+1": [["Se", -0.56, 1.4, -0.18], ["Se", 1.25, -2.02, -0.03], ["Se", 1.53, 0.32, 2.44], ["As", 1.03, 2.49, 1.58], ["As", 1.05, 2.24, -2.04], ["Se", 1.47, 0.03, -2.89], ["As", -0.37, -2.86, -1.64], ["Se", -3.1, -2.0, 0.07], ["Se", -2.81, 0.39, 2.44], ["Se", 3.74, 1.2, -0.19], ["Se", -1.04, -2.82, 2.72], ["Se", -2.9, 0.12, -2.91], ["As", -1.24, 1.12, 4.13], ["As", -3.54, 2.44, 1.43], ["As", 1.85, -4.02, 1.14], ["Se", -0.59, 3.26, 3.19]], "-1": [["As", 0.09, -1.44, 0.58], ["Se", 1.93, 1.55, -0.78], ["Se", 1.62, -0.62, 2.27], ["As", 0.29, -1.07, -2.76], ["Se", -2.5, 1.5, -0.74], ["Se", 1.69, -2.22, -1.17], ["Se", -0.11, 2.45, 1.99], ["Se", -2.3, -0.76, 2.26], ["As", -0.95, 2.37, -2.42], ["Se", -2.66, -2.37, -1.12], ["As", 1.23, 3.59, 0.31], ["As", -3.99, -1.38, 0.67], ["Se", -0.16, -3.98, 2.15], ["Se", -0.33, 4.41, -1.34], ["As", 4.47, -1.34, 0.64], ["As", -3.05, 3.59, 0.33]]}}}, "notes": {"on all the methods": ["Charges from +1 to −1 were calculated, in a supercell of 60 atoms whose images lie 10.0 Å apart. There, at one mean-value k-point, away from Γ, VASP relaxed 76 defect structures with PBEsol, and then, with r²SCAN+rVV10, the best at each charge that the defect held. A relaxation stops, often at its first step in the second functional, once it is predicted to gain under 4 meV more in the first or 8 meV in the second (16 after its first step), and that gain is counted. One that runs out of steps may have up to 50 meV left. The size correction (after Kumagai and Oba) uses a static permittivity of 7.4 to 14.9 by axis. Of the structures in PBEsol, 36 began from random places, at charges of +1, 0 and −1, and one of these came to no usable end. Where PBEsol left other forms near the best there, the lowest few were relaxed in r²SCAN+rVV10 too. Last, four in PBEsol began from the best structure of a nearby charge. That stage found no clearly lower state that is counted. Since the first supercell's size can decide between close structures, three more of them, at charges of +1 and −1, were relaxed in r²SCAN+rVV10 in a larger one too. No clearly lower state came of that.", "Only its likeliest places and some random ones were calculated, so a lower one may have been missed.", "Only the nearest neighbours are listed, so longer bonds may be left out.", "Every value leaves out spin–orbit coupling, which in r²SCAN+rVV10 hardly changes the host's gap.", "The host was relaxed with its symmetry kept. On a coarser k-mesh that both codes took, VASP's gap with the supercell's PAW files differs from our DFT code's in HSE06 by −0.006 eV (−0.3%), and in DD-RSH-CAM by +0.011 eV (+0.5%).", "DD-RSH-CAM's share of exact exchange comes from the electronic permittivity in r²SCAN, and wasn't made self-consistent. Fitted to the screening in the random-phase approximation on r²SCAN's bands, its inverse range is 1.20 Å⁻¹.", "The search can still miss a lower structure. In 91 settled defects of a random sample, twelve further random starting structures at each charge that they held lowered the least energy at some Fermi level by over 0.1 eV in 11, in r²SCAN's first supercell. The median of those falls was 0.4 eV (17% of the gap), and the largest 1.9 eV. Counting unstable charges too, 27 of 424 states fell by over 0.1 eV. This record's values include no such further random structures.", "To scale any error here, 0.1 eV is 5% of this crystal's gap in HSE06. The tests and other runs of ours that the methods' notes cite mostly used earlier builds of the programs."], "on r²SCAN+rVV10": ["Aligned by the mean electrostatic potential, HSE06's valence-band top lies 0.25 eV below r²SCAN+rVV10's, and its conduction-band bottom 0.26 eV above r²SCAN+rVV10's, whose gap is 1.48 eV with the supercell's settings. Unless it is said below, a deep level stays put while those edges move, so its depth changes by that edge's shift.", "With r²SCAN+rVV10, VASP also relaxed the states that are stable or nearly so in a larger supercell, of 120 atoms whose images lie 15.7 Å apart, and corrected them likewise. That changed their energies by −0.01 eV at +1, 0.00 eV at 0 and −0.04 eV at −1. In that cell they and the perfect crystal were last relaxed with four k-points in place of one, which by itself changed their energies by up to 0.01 eV. The results include those changes, while the structures and the relaxation that follows a capture are the first cell's. Any other charge takes the change of the nearest one that was repeated. Counting from the valence-band top, the first cell alone gave (+1/−1) at 1.09 eV.", "The level (+1/−1) takes more than one electron at once (negative U), and there the charge 0 lies 0.27 eV higher.", "At a charge of +1, it has 1 Se at 1.52 Å. At a charge of −1, it has 1 As at 1.56 Å, and one Se atom has moved 0.8 Å away from it.", "The atoms then move, by 5.2 amu^½ Å in mass-weighted distance, and give 0.38 eV to phonons, so the emission peaks at 0.81 eV. Of that relaxation, 0.04 eV is the correction for the cell's size, mostly for the ions' polarisation beyond it. The motion and its forces are only those within the cell. By the forces that set off that motion, the phonons' mean energy is 61 meV. That makes the band 0.36 eV wide at half its height in the cold, and 0.39 eV at 300 K. The two states' parabolas cross 0.43 eV up, which is the classical barrier to capture without light. Any error in HSE06's gap passes into these energies. That isn't among the levels above, since the state at a charge of 0 misses being stable by 0.27 eV where it comes nearest. In that state, with one unpaired electron and 59% of the atoms' spin on one Se and one As, it has 1 As at 1.53 Å. Stiff modes rule the phonons' mean energy, and far softer ones the atoms' motion, so that Huang–Rhys factor can't be trusted. In our tests of an earlier version of this method in GaN, emission peaks were 0.15 to 0.9 eV too low, or 4 to 26% of its gap.", "These further numbers aren't settled. At a charge of 0 the search for a trapped electron found one that is bound by 0.44 eV, but only 11% of it lies on its leading atom. The distortion that traps the electron costs 0.35 eV, so that its light would peak at 1.21 eV.", "H₂ is taken as no richer than at 1000 K and 1 bar, and all else is at 0 K.", "The chemical potentials rest on energies at 0 K in r²SCAN+rVV10, by our DFT code, of the elements, the host and any competing phases, each relaxed within its symmetry and searched for lower magnetic states in small cells. Those phases were picked from lists of known and predicted crystals by earlier calculations and learned potentials' estimates, so one may have been missed. Unmeasured cells that seem to be only the host with a little of the guest weren't counted."], "on HSE06": ["Our DFT code then relaxed the perfect cell and three of the defect's structures in HSE06, on the same lattice but without dispersion forces. The perfect cell's atoms moved by up to 0.03 Å, which gained 0.11 eV, and the defect's structures were given the same moves beforehand. The valence-band top and the gap of 2.04 eV are HSE06's by our DFT code for the crystal's own cell, whose atoms were relaxed likewise, but on a k-mesh and with its symmetry kept. That widened the gap by 0.04 eV.", "At each structure's end our DFT code searched for a lower electronic state, with the net spin free. The atoms were held in that search, so it can miss a state that is lower only once they have moved. For the states that count it found none more than 0.03 eV lower.", "With r²SCAN+rVV10, VASP also relaxed the states that are stable or nearly so in a larger supercell, of 120 atoms whose images lie 15.7 Å apart, and corrected them likewise. That changed their energies by −0.01 eV at +1, 0.00 eV at 0 and −0.04 eV at −1. In that cell they and the perfect crystal were last relaxed with four k-points in place of one, which by itself changed their energies by up to 0.01 eV. HSE06 wasn't run in that cell, and its energies at those charges are given the same changes. Any other charge takes the change of the nearest one that was repeated.", "As the Fermi level rises through the gap, the defect's charge goes from +1 to −1. (+1/−1) lies 1.14 eV above the valence-band top and 0.90 eV below the conduction-band bottom. It takes more than one electron at once (negative U), and there the charge 0 lies 0.31 eV higher.", "Counting from the valence-band top, the study from r²SCAN+rVV10's energies, in HSE06's gap of 2.00 eV on r²SCAN's structure, has (+1/−1) at 1.07 eV.", "At a charge of +1, it has 1 Se at 1.50 Å. At a charge of −1, it has 1 As at 1.55 Å, and one Se atom has moved 0.8 Å away from it.", "The defect's own relaxation in HSE06 gained 0.03 eV at +1, 0.01 eV at 0 and 0.01 eV at −1.", "From H₂ gas at 1000 K and 1 bar, whatever else that would form, H⁺ costs 0.49 eV with the Fermi level at the valence-band top.", "The following capture's numbers are only for information, and aren't settled, since one of its two states isn't counted as stable. At a charge of 0 the defect can capture an electron from the conduction-band bottom, which frees 1.21 eV. The atoms then move, by 5.5 amu^½ Å in mass-weighted distance, and give 0.48 eV to phonons, so the emission peaks at 0.73 eV. Of that relaxation, 0.04 eV is the correction for the cell's size, mostly for the ions' polarisation beyond it. The motion and its forces are only those within the cell. By the forces that set off that motion, the phonons' mean energy is 40 meV, and so the Huang–Rhys factor is 12. That makes the band 0.33 eV wide at half its height in the cold, and 0.40 eV at 300 K. The two states' parabolas cross 0.28 eV up, which is the classical barrier to capture without light. Any error in HSE06's gap passes into these energies. This capture is at the level (0/−1), 0.82 eV above the valence-band top and 1.21 eV below the conduction-band bottom. That isn't among the levels above, since the state at a charge of 0 misses being stable by 0.31 eV where it comes nearest. In that state, with one unpaired electron and 60% of the atoms' spin on one Se and one As, it has 1 As at 1.55 Å."], "on DD-RSH-CAM": ["Our DFT code then relaxed the perfect cell and three of the defect's structures in DD-RSH-CAM, on the same lattice but without dispersion forces. The perfect cell's atoms moved by up to 0.03 Å, which gained 0.12 eV, and the defect's structures were given the same moves beforehand. The valence-band top and the gap of 2.16 eV are DD-RSH-CAM's by our DFT code for the crystal's own cell, whose atoms were relaxed likewise, but on a k-mesh and with its symmetry kept. That widened the gap by 0.04 eV. DD-RSH-CAM's share of exact exchange falls from 100% at short range to 11% at long range, which is the inverse of the crystal's electronic permittivity, and is half way between at 0.4 Å.", "At each structure's end our DFT code searched for a lower electronic state, with the net spin free. The atoms were held in that search, so it can miss a state that is lower only once they have moved. For the states that count it found none more than 0.03 eV lower.", "With r²SCAN+rVV10, VASP also relaxed the states that are stable or nearly so in a larger supercell, of 120 atoms whose images lie 15.7 Å apart, and corrected them likewise. That changed their energies by −0.01 eV at +1, 0.00 eV at 0 and −0.04 eV at −1. In that cell they and the perfect crystal were last relaxed with four k-points in place of one, which by itself changed their energies by up to 0.01 eV. DD-RSH-CAM wasn't run in that cell, and its energies at those charges are given the same changes. Any other charge takes the change of the nearest one that was repeated.", "As the Fermi level rises through the gap, the defect's charge goes from +1 to −1. (+1/−1) lies 1.21 eV above the valence-band top and 0.95 eV below the conduction-band bottom. It takes more than one electron at once (negative U), and there the charge 0 lies 0.31 eV higher.", "Counting from the valence-band top, the study from r²SCAN+rVV10's energies, in HSE06's gap of 2.0 eV, has (+1/−1) at 1.07 eV. That puts (+1/−1) 0.92 eV below HSE06's conduction-band bottom.", "At a charge of +1, it has 1 Se at 1.50 Å. At a charge of −1, it has 1 As at 1.55 Å, and one Se atom has moved 0.8 Å away from it.", "The defect's own relaxation in DD-RSH-CAM gained 0.03 eV at +1, 0.01 eV at 0 and 0.01 eV at −1.", "From H₂ gas at 1000 K and 1 bar, whatever else that would form, H⁺ costs 0.41 eV with the Fermi level at the valence-band top.", "The following capture's numbers are only for information, and aren't settled, since one of its two states isn't counted as stable. At a charge of 0 the defect can capture an electron from the conduction-band bottom, which frees 1.26 eV. The atoms then move, by 5.4 amu^½ Å in mass-weighted distance, and give 0.48 eV to phonons, so the emission peaks at 0.78 eV. Of that relaxation, 0.04 eV is the correction for the cell's size, mostly for the ions' polarisation beyond it. The motion and its forces are only those within the cell. By the forces that set off that motion, the phonons' mean energy is 40 meV, and so the Huang–Rhys factor is 12. That makes the band 0.33 eV wide at half its height in the cold, and 0.40 eV at 300 K. The two states' parabolas cross 0.32 eV up, which is the classical barrier to capture without light. Any error in DD-RSH-CAM's gap passes into these energies. This capture is at the level (0/−1), 0.90 eV above the valence-band top and 1.26 eV below the conduction-band bottom. That isn't among the levels above, since the state at a charge of 0 misses being stable by 0.31 eV where it comes nearest. In that state, with one unpaired electron and 60% of the atoms' spin on one Se and one As, it has 1 As at 1.55 Å."]}, "run_times": ["HSE06 single point, with a search for lower states, in our DFT code, 2 runs (60 to 61 atoms): 239 to 1,272 s each on 8 vCPUs (AMD EPYC, Intel Xeon).", "HSE06 relaxation, with a search for lower states, in our DFT code, 4 runs (60 to 61 atoms): 670 to 3,804 s each on 8 vCPUs (AMD EPYC, Intel Xeon).", "HSE06 band edges of the host in our DFT code, 2 runs (20 atoms): 62 to 88 s each on 16 vCPUs (Intel Xeon).", "HSE06 relaxation of the host's own cell in our DFT code (20 atoms): 133 s on 8 vCPUs (Intel Xeon).", "DD-RSH-CAM single point, with a search for lower states, in our DFT code, 2 runs (60 to 61 atoms): 676 to 934 s each on 8 vCPUs (AMD EPYC, Intel Xeon).", "DD-RSH-CAM relaxation, with a search for lower states, in our DFT code, 4 runs (60 to 61 atoms): 1,306 to 3,692 s each on 8 vCPUs (AMD EPYC, Intel Xeon).", "DD-RSH-CAM band edges of the host in our DFT code, 2 runs (20 atoms): 99 to 171 s each on 16 vCPUs (AMD EPYC, Intel Xeon).", "DD-RSH-CAM relaxation of the host's own cell in our DFT code (20 atoms): 84 s on 8 vCPUs (AMD EPYC).", "HSE06 single point of a reference in our DFT code (2 atoms): 5 s on 8 vCPUs (AMD EPYC).", "DD-RSH-CAM single point of a reference in our DFT code (2 atoms): 9 s on 8 vCPUs (Intel Xeon).", "r²SCAN+rVV10 single point, with a search for lower states, in our DFT code, 3 runs (60 to 61 atoms): 69 to 166 s each on 8 vCPUs (AMD EPYC, Intel Xeon).", "r²SCAN+rVV10 single point of a reference in our DFT code (2 atoms): 4 s on 8 vCPUs (AMD EPYC).", "G₀W₀ of the host in our DFT code (20 atoms): 187 s on 16 vCPUs (Intel Xeon).", "G₀W₀ of a doped supercell in our DFT code, 2 runs (61 atoms): 197 to 548 s each on 16 vCPUs (Intel Xeon)."]}